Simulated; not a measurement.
{"formula": "Ca2PbPtO6", "space_group": "P2_1/c", "property": "relaxed structure and formation energy", "method": {"name": "r²SCAN", "program": "our DFT code", "known_error": "On oxides and halides in our tests, it missed measured formation enthalpies by 0.07 eV per atom and volumes by 1% on average. Its competing phases and elements may have used any of our builds. Put on one zero, their energies agreed within 0.13 meV per atom in nine of ten, but about one magnetic run in fifty ended in another state."}, "notes": ["A learned potential took the relaxation's first steps, and DFT finished it. No distortion of lower symmetry was looked for, except any that an order of spins or orbitals brings, so the crystal may be unstable against one.", "The values with spin–orbit coupling rest on a further run, with no atom moved. All the others leave it out. In our tests on six compounds, our DFT code and VASP differed by 0.01 eV per atom on average in the coupling's effect on the formation energy.", "The hull is built from a list of measured and predicted phases of these elements, in the same method. Most of those were relaxed by a learned potential and then loosely by DFT, which in a few left the potential's cell as it was.", "In our tests the cohesive energies of 22 transition metals missed by 0.4 eV per atom on average, and a compound carries its elements' errors in proportion.", "Without spin–orbit coupling, which lowers free atoms of Tl, Pb, Bi and Po, the cohesive energy is too high.", "A label such as O1 counts that element's sites, in the structure's order.", "The formation energy is relative to fcc Ca, fcc Pb, fcc Pt and O₂ molecules.", "Our list of phases has no other structure of this formula, so none was compared.", "With spin–orbit coupling a gap in r²SCAN is usually too narrow, so it needn't be nearer the real one than the gap without."], "caution": "Some of these results are doubtful; see the notes after them.", "values": {"formation_energy_eV_per_atom": -1.846, "energy_above_hull_meV_per_atom": 33, "cohesive_energy_eV_per_atom": 4.82, "band_gap_eV": 1.03, "gap_is_direct": false, "least_direct_gap_eV": 1.04, "density_g_per_cm3": 7.6, "volume_Å3_per_atom": 12.64, "magnetic_order": "none", "formation_energy_with_spin_orbit_eV_per_atom": -1.833, "band_gap_with_spin_orbit_eV": 0.91, "least_direct_gap_with_spin_orbit_eV": 0.91, "dimensions_of_bonding": 3, "is_polar": false, "nearest_neighbours_Å": {"Pt–O": 2.02, "Pb–O": 2.18, "Ca–O": 2.32}, "neighbours": {"Ca": "8 O at 2.32 to 2.89 Å [1 more O at 3.38 Å]", "Pb": "6 O (2 at 2.18, 2 at 2.19 and 2 at 2.20 Å) [PbO₆ octahedron, angles 87 to 93°]", "Pt": "6 O (4 at 2.02 and 2 at 2.03 Å) [PtO₆ octahedron, angles 87 to 93°]", "O1": "1 Pt at 2.03 Å, 1 Pb at 2.19 Å and 2 Ca at 2.32 and 2.36 Å", "O2": "1 Pt at 2.02 Å, 1 Pb at 2.18 Å and 3 Ca (1 at 2.32, 1 at 2.56 and 1 at 2.89 Å)", "O3": "1 Pt at 2.02 Å, 1 Pb at 2.20 Å and 3 Ca (1 at 2.33, 1 at 2.57 and 1 at 2.81 Å)"}, "shortest_distances_of_other_pairs_Å": {"Ca–Pt": 3.19, "Ca–Pb": 3.21, "Ca–Ca": 3.84, "Pb–Pt": 3.96}, "lowest_mixture_of_other_formulas": [{"formula": "CaPbO3", "space_group": "R-3", "share_of_atoms": 0.5, "formation_energy_eV_per_atom": -1.964, "structure_is_from": "OQMD"}, {"formula": "CaPtO3", "space_group": "Cmcm", "share_of_atoms": 0.5, "formation_energy_eV_per_atom": -1.793, "structure_is_from": "the Materials Project"}], "energy_above_that_mixture_meV_per_atom": 33}, "structure": {"cell": {"a": 5.532, "b": 5.774, "c": 9.579, "beta": 124.28}, "sites": [["Ca", "4e", 0.2724, 0.0647, 0.7517], ["Pb", "2a", 0, 0, 0], ["Pt", "2d", 0.5, 0, 0.5], ["O", "4e", 0.1422, 0.0491, 0.2623], ["O", "4e", 0.2662, 0.6901, 0.0622], ["O", "4e", 0.3825, 0.2071, 0.0634]], "relaxed_in": "r²SCAN", "before_relaxation": {"source": "a calculated one from the Alexandria database", "space_group": "P2_1/c", "cell": {"a": 5.613, "b": 5.847, "c": 9.723, "beta": 124.22}, "sites": [["Ca", "4e", 0.2731, 0.0641, 0.7516], ["Pb", "2a", 0, 0, 0], ["Pt", "2d", 0.5, 0, 0.5], ["O", "4e", 0.1403, 0.0525, 0.2641], ["O", "4e", 0.2725, 0.6907, 0.0655], ["O", "4e", 0.3861, 0.2097, 0.0674]]}}, "notes_on_the_results": {"notes": ["Through its 8 O, Ca shares faces with 1 Pb and 1 Pt, edges with 4 Ca, 2 Pb and 2 Pt, and corners with 6 Ca, 1 Pb and 1 Pt. Through its 6 O, Pb shares faces with 2 Ca, edges with 4 Ca, and corners with 2 Ca and 6 Pt. Through its 6 O, Pt shares faces with 2 Ca, edges with 4 Ca, and corners with 2 Ca and 6 Pb.", "No moments survive from a start with parallel spins.", "The band gap is indirect, from Γ to the zone-boundary point k = (0.5, 0.5, −0.5). The least direct gap lies at Γ. Here k is in the reciprocal axes of the conventional cell.", "In our tests on compounds of Rh, Ir, Pd, Pt or Au with oxygen or a halogen, so narrow a gap in r²SCAN was typically 45 to 65% narrower than HSE06's, which may itself be too wide."]}, "run_times": {"relaxation_and_ground_state": ["The learned potential PET-MAD, first guess at the structure, which DFT may not use (20 atoms): 9 s on 4 vCPUs (Intel Xeon).", "Our DFT code, r²SCAN single point, 2 runs (20 atoms): 11 s (24 k-points) and 30 s (36 k-points, spin-polarised) on 4 vCPUs (Intel Xeon).", "Our DFT code, r²SCAN single point (20 atoms, 150 k-points): 21 s on 16 vCPUs (Intel Xeon).", "Our DFT code, r²SCAN relaxation (20 atoms, 36 k-points, 5 steps): 8 s on 16 vCPUs (Intel Xeon).", "Our DFT code, r²SCAN single point with band energies (20 atoms, 36 k-points, bands at 91 k-points): 30 s on 16 vCPUs (Intel Xeon).", "Our DFT code, r²SCAN single point with band energies (20 atoms, 36 k-points, bands at 10 k-points): 16 s on 4 vCPUs (Intel Xeon).", "Our DFT code, r²SCAN+SOC single point with band energies, 2 runs (20 atoms, 24 k-points): 10 s (with a search for the band edges over many further k-points) and 18 s (bands at 11 k-points) on 16 vCPUs (Intel Xeon).", "Together these used 28 vCPU-minutes."]}}